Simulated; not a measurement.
{"formula": "Pr3Ni6Ga2", "space_group": "Im-3m", "property": "relaxed structure and formation energy", "method": {"name": "r²SCAN", "program": "our DFT code", "known_error": "On compounds of trivalent lanthanides with 4f in the core in our tests, it missed measured volumes by 1.5% and five formation enthalpies by 0.1 eV per atom on average. Its competing phases and elements may have used any of our builds. Put on one zero, their energies agreed within 0.13 meV per atom in nine of ten, but about one magnetic run in fifty ended in another state."}, "notes": ["A learned potential took the relaxation's first steps, and DFT finished it. No distortion of lower symmetry was looked for, except any that an order of spins or orbitals brings, so the crystal may be unstable against one.", "The hull is built from a list of measured and predicted phases of these elements, in the same method. Most of those were relaxed by a learned potential and then loosely by DFT, which in a few left the potential's cell as it was.", "The states at the Fermi level are averaged over about 0.1 eV.", "The formation energy is relative to double hcp Pr, ferromagnetic fcc Ni and α-Ga.", "Our list of phases has no other structure of this formula, so none was compared.", "Pr is calculated as trivalent, with its 4f electrons held in the core, so their moment and levels are left out. Its PAW file is pslibrary's, regenerated with an added f projector that was set by agreement with VASP.", "Holding 4f in the core leaves false steps in formation energy from one lanthanide to the next. The energy above the hull mostly cancels these steps. A frozen 4f shell overstates the lanthanides' contraction."], "caution": "Some of these results are doubtful; see the notes after them.", "values": {"formation_energy_eV_per_atom": -0.395, "energy_above_hull_meV_per_atom": 26, "band_gap_eV": 0.0, "states_at_fermi_level_per_eV_per_atom": 0.65, "unenhanced_sommerfeld_coefficient_mJ_per_K2_per_mol_of_atoms": 1.54, "density_g_per_cm3": 8.2, "volume_Å3_per_atom": 16.84, "magnetic_order_without_4f_moments": "ferromagnetic", "kind_of_order_is_decided_in_this_method": false, "net_moment_without_4f_moments_μB_per_formula_unit": 0.49, "dimensions_of_bonding": 3, "is_polar": false, "nearest_neighbours_Å": {"Ni–Ga": 2.5, "Pr–Ni": 2.84}, "neighbours": {"Pr": "8 Ni (4 at 2.84 and 4 at 3.05 Å), 4 Ga at 3.22 Å and 5 Pr (4 at 3.73 and 1 at 3.77 Å)", "Ni": "2 Ga at 2.50 Å, 6 Ni (4 at 2.61 and 2 at 3.00 Å) and 4 Pr (2 at 2.84 and 2 at 3.05 Å)", "Ga": "6 Ni at 2.50 Å and 6 Pr at 3.22 Å [icosahedron]"}, "lowest_mixture_of_other_formulas": [{"formula": "PrNi2Ga", "space_group": "Pmma", "share_of_atoms": 0.727, "formation_energy_eV_per_atom": -0.487, "structure_is_by_analogy": true}, {"formula": "PrNi2", "space_group": "P6/mmm", "share_of_atoms": 0.273, "formation_energy_eV_per_atom": -0.248, "structure_is_from": "Alexandria"}], "energy_above_that_mixture_meV_per_atom": 26}, "structure": {"cell": {"a": 9.048}, "sites": [["Pr", "12e", 0.2915, 0, 0], ["Ni", "24h", 0, 0.334, 0.334], ["Ga", "8c", 0.25, 0.25, 0.25]], "relaxed_in": "r²SCAN", "before_relaxation": {"source": "a calculated one from the Materials Project", "space_group": "Im-3m", "cell": {"a": 9.039}, "sites": [["Pr", "12e", 0.2915, 0, 0], ["Ni", "24h", 0, 0.3341, 0.3341], ["Ga", "8c", 0.25, 0.25, 0.25]]}}, "notes_on_the_results": {"notes": ["Its moments are too faint for the states to be ranked, so the kind of order isn't decided.", "The relaxed crystal is itself among the listed phases, one from the Materials Project, and the Materials Project or the COD lists a sample in its space group.", "DFT often gives a metal weak moments, outside its 4f shells, that the real one lacks, so this one's may not be real. In the real crystal, ordered 4f spins can induce such weak moments, and set their order."]}, "run_times": {"relaxation_and_ground_state": ["The learned potential PET-OMat, first guess at the structure, which DFT may not use (22 atoms): 15 s on 4 vCPUs (AMD EPYC).", "Our DFT code, r²SCAN single point, 5 runs (22 atoms): from 14 s (5×5×5 k-mesh, light settings) to 34 s (5×5×5 k-mesh, spin-polarised, light settings) on 4 vCPUs (AMD EPYC), summing to 2.3 min.", "Our DFT code, r²SCAN single point, 7 runs (spin-polarised): from 16 s (22 atoms, 5×5×5 k-mesh, light settings) to 2.2 min (44 atoms, 54 k-points, light settings) on 16 vCPUs (AMD EPYC), summing to 6.7 min.", "Our DFT code, r²SCAN relaxation (22 atoms, 5×5×5 k-mesh, spin-polarised, 4 steps): 38 s on 16 vCPUs (AMD EPYC).", "Our DFT code, r²SCAN single point with band energies (22 atoms, 7×7×7 k-mesh, bands at 47 k-points, spin-polarised): 44 s on 16 vCPUs (AMD EPYC).", "Together these used 2.3 vCPU-hours."]}}